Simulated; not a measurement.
{"formula": "Pd2MnSi", "space_group": "Cmcm", "property": "plasma frequency and Fermi velocity", "method": {"name": "r²SCAN", "program": "The DFT code and BoltzTraP2 26.3.1", "known_error": "In our tests on 28 metals, its plasma frequencies missed the measured ones by 13% in the median and were mostly too high, most of all in the magnets Fe and FeSn, at 1.7 and 2.6 times the measured."}, "notes": ["BoltzTraP2 interpolated the bands from 770 irreducible k-points. The sums over the Fermi surface are at 300 K, without spin–orbit coupling. The plasma frequency is Drude's, unscreened. All electrons are taken to have one mean free path λ, which isn't calculated. Correlations that make electrons heavier are left out.", "These are the figures of the magnetic order that is given, and can change much with that order.", "The remaining notes are on the crystal's structure and ground state.", "r²SCAN can give a metal moments that are too large, or that the real one lacks, and can choose the wrong order."], "structure": {"cell": {"a": 3.277, "b": 10.059, "c": 7.106}, "sites": [["Pd", "8f", 0, 0.1355, 0.0469], ["Mn", "4c", 0, 0.4639, 0.25], ["Si", "4c", 0, 0.7446, 0.25]], "relaxed_in": "r²SCAN", "starting_structure": "a calculated one from the Alexandria database"}, "values": {"plasma_frequency_eV": 4.65, "rms_fermi_velocity_1e5_m_per_s": 6.83, "resistivity_times_mean_free_path_1e-16_ohm_m2": 16.9, "lowest_plasma_frequency_eV": 3.85, "highest_plasma_frequency_eV": 5.64, "resistivity_times_mean_free_path_along_best_axis_1e-16_ohm_m2": 11.4, "resistivity_times_mean_free_path_along_worst_axis_1e-16_ohm_m2": 22.9, "spin_polarisation_of_current_percent": 38}, "ground_state": {"method": "r²SCAN", "program": "dft", "energy_above_hull_meV_per_atom": 19, "magnetic_order": "ferromagnetic"}, "notes_on_the_results": {"notes": ["The plasma frequency is 5.64 eV along a, 4.26 along c and 3.85 along b, with a root mean square of 4.65.", "The resistivity times λ is 11.4 × 10⁻¹⁶ Ω m² along a, 21.6 along c and 22.9 along b, with a harmonic mean of 16.9.", "The mean plasma frequency is 3.86 eV for the majority spin and 2.58 eV for the minority spin, which add in squares. In these sums the two spins have 0.14 and 0.12 states per eV and atom, with root-mean-square velocities of 7.86 and 5.48 × 10⁵ m/s. With one relaxation time, the current's spin polarisation is 38%, in favour of the majority spin."]}, "run_times": {"this_property": ["r²SCAN single point with band energies, 6 runs (8 atoms, 800 k-points, spin-polarised): from 17 s (bands at 120 k-points) to 33 s (bands at 320 k-points) on 16 vCPUs (AMD EPYC), summing to 2.2 min.", "BoltzTraP2, band interpolation and Boltzmann transport, 3 runs (8 atoms, 12 bands): from 19 s (120 irreducible k-points) to 28 s (770 irreducible k-points) on 4 vCPUs (AMD EPYC), summing to 67 s.", "Together these used 40 vCPU-minutes."]}}